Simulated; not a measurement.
{"formula": "AgPdSe2", "space_group": "R3m", "property": "optical response and colour of a metal", "method": {"name": "r²SCAN", "program": "dft", "known_error": "In our tests on 21 metals, its reflectance near 633 nm missed the measured one by 4 percentage points in the median, but by 19 to 28 in copper, TiN and AuAl₂, and in an earlier test by 38 in VN."}, "notes": ["The spectrum is that of independent particles, without local fields or spin–orbit coupling. The free electrons' damping isn't calculated, but taken as 0.1 eV. The transitions between bands are smeared by 0.1 eV, and their lifetimes, which would smooth peaks and dips, are left out.", "A reflectance is a flat surface's at normal incidence, and the colour is that of its mirror reflection in daylight. They and ε are means over polarisations. The film is free-standing and has that mean ε, and the sunlight is AM1.5G. The sphere is far smaller than the wavelength, and a value for a range is a mean over photon energy.", "r²SCAN puts the filled d bands of Ag too high, so any transitions from them begin too low, in a true metal by some tenths of an eV.", "The lowest plasmon is taken as the first energy at which ε₁ rises through zero with an ε₂ under 2, or under 5 if that zero is sharp. The strongest peak of energy loss can lie far higher. Over 8 eV ε₁ often grazes zero, so the plasmon can be many eV wide, and another zero could have counted. Its energy hasn't been tested against measurement."], "structure": {"cell": {"a": 3.815, "c": 20.57}, "sites": [["Ag", "3a", 0, 0, 0], ["Pd", "3a", 0, 0, 0.1494], ["Se", "3a", 0, 0, 0.4145], ["Se", "3a", 0, 0, 0.8776]], "relaxed_in": "r²SCAN", "starting_structure": "a calculated one from the Alexandria database"}, "values": {"unscreened_plasma_energy_of_free_electrons_eV": 3.95, "least_unscreened_plasma_energy_over_polarisations_eV": 3.84, "polarisation_of_plasmon_and_onset": "none, as they are those of the mean ε", "lowest_plasmon_eV": 16.62, "interband_onset_eV": null, "reflectance_percent": {"450 nm": 51, "550 nm": 48, "633 nm": 47, "650 nm": 48}, "permittivity_at_633_nm": {"ε1": -0.13, "ε2": 13}, "interband_ε2": {"0.5 eV": 40, "0.75 eV": 36, "1 eV": 24, "1.25 eV": 15, "1.5 eV": 12, "2 eV": 13, "3 eV": 5.3, "5 eV": 5.0}, "plasmonic_quality_−ε1/ε2_at_633_nm": 0.01, "colour_CIELAB": {"L*": 76, "a*": -3, "b*": -2, "C*": 3}, "sunlight_absorbed_by_an_opaque_piece_percent": 45, "daylight_through_a_10_nm_film_percent": 32, "width_of_hyperbolic_range_eV": 0.0, "absorption_of_a_small_sphere_in_water_um2_per_um3": {"400 to 700 nm": 28, "700 to 1350 nm": 9.0}, "mean_interband_ε2_from_800_to_2500_nm": 25}, "ground_state": {"method": "r²SCAN", "program": "dft", "energy_above_hull_meV_per_atom": 98, "magnetic_order": "none"}, "notes_on_the_results": {"notes": ["The free electrons' plasma energy is 3.95 eV (3.8 across c and 4.2 along c). The mean ε₁ first rises through zero at 1.61 eV, but with an ε₂ of 12 that is too damped to count as a plasmon. The lowest zero that is sharp, or has little loss, is the plasmon at 16.62 eV. By axis, the lowest plasmons are: none under 8 eV (a zero at 3.88 eV is too damped) across c and 4.58 eV (a zero at 1.42 eV is too damped) along c.", "Up to 8 eV, the mean ε₂ of the transitions between bands has local peaks of 40 at 0.5 eV, 5.3 at 5.1 eV, 5.5 at 6.6 eV and 5.3 at 7.6 eV. It is already over 1 at 0.3 eV, the lowest energy that is looked at, so no onset is given. A clear window, in which it stays under 1 just above the plasmon, is looked for only where the plasmon lies under 5 eV.", "At 633 nm, by axis, ε is −0.97 + 13i across c and 1.5 + 14i along c. Depending on the polarisation, it reflects 48% across c and 45% along c, a contrast of 3 points.", "Between 0.5 and 5 eV, a small sphere of it in water absorbs with its most prominent peak at 3.68 eV, where its cross-section for each volume is 57 μm² per μm³ and ε is −0.98 + 3.8i for the polarisation that absorbs most. The sphere's plasmon needs ε₁ near −3.5 and a small ε₂.", "From 1.42 eV to 2.37 eV, ε₁ is negative for one polarisation and positive for another, and that is the widest of several such stretches. But to count as hyperbolic it has to be larger in size than ε₂ in both, and no such range is 0.05 eV wide. Within that stretch it comes nearest at 1.48 eV, where ε is −5.5 + 15i across c and 2.5 + 6.6i along c."]}, "run_times": {"this_property": ["r²SCAN single point with independent-particle optics (4 atoms, 864 k-points, 66 bands, k·p interpolation between the k-points): 82 s on 4 vCPUs (Intel Xeon)."]}}